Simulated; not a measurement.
{"formula": "RbK2Au3P2", "space_group": "R-3m", "property": "effective masses", "method": {"name": "r²SCAN+rVV10 without spin–orbit coupling or phonons, as the bare bands' conductivity masses, averaged over each edge's carriers at 300 K", "program": "The DFT code and BoltzTraP2 26.3.1", "known_error": "In our tests against HSE06 with spin–orbit coupling, r²SCAN's mean masses were 8% off for the electrons of 12 semiconductors and 13% off for the holes of nine, which were mostly too light."}, "notes": ["A carrier's mass is the harmonic mean over directions.", "The distance to the next band is the least at one k-point, among the states within 0.1 eV of the edge.", "Spin–orbit coupling on its heavy atoms can change the masses markedly.", "Spin–orbit coupling splits a degenerate valence top, and can make the holes' density-of-states mass lighter.", "Coordinates of k are in the reciprocal axes of the conventional cell.", "The remaining notes are on the crystal's structure and ground state.", "The gap in r²SCAN+rVV10 is typically 20 to 30% too narrow, by our tests.", "With spin–orbit coupling a gap in r²SCAN+rVV10 is usually too narrow, so it needn't be nearer the real one than the gap without."], "values": {"electron_mass_mₑ": 0.31, "electron_masses_by_direction_mₑ": {"in the ab plane": 0.23, "along c": 0.82}, "electron_density_of_states_mass_mₑ": 0.41, "effective_density_of_conduction_states_at_300_K_per_cm3": 6.5e+18, "conduction_bottom_at": "zone-boundary point k = (0, 0, 1.5)", "distance_to_the_next_conduction_band_eV": 0.53, "hole_mass_mₑ": 0.65, "hole_masses_by_direction_mₑ": {"in the ab plane": 0.52, "along c": 1.3}, "hole_density_of_states_mass_mₑ": 1.7, "effective_density_of_valence_states_at_300_K_per_cm3": 5.4e+19, "valence_top_at": "zone-boundary point k = (0, 0, 1.5)", "distance_to_the_next_valence_band_eV": 0.0}, "structure": {"cell": {"a": 6.089, "c": 19.733}, "sites": [["Rb", "3a", 0, 0, 0], ["K", "6c", 0, 0, 0.4128], ["Au", "9d", 0.5, 0, 0.5], ["P", "6c", 0, 0, 0.2498]], "relaxed_in": "r²SCAN+rVV10", "starting_structure": "a calculated one, made by putting other elements into a structure from the Materials Project or the Crystallography Open Database and relaxing it with the learned potential PET-OMat"}, "ground_state": {"method": "r²SCAN+rVV10", "program": "dft", "energy_above_hull_meV_per_atom": 0, "magnetic_order": "none"}, "notes_on_the_results": {"notes": ["Two bands meet at the valence top, to within 5 meV."]}, "run_times": {"this_property": ["r²SCAN+rVV10 single point with band energies (8 atoms, 4×4×4 k-mesh, bands at 32 k-points): 9 s on 4 vCPUs (Intel Xeon).", "r²SCAN+rVV10 single point with band energies, 5 runs (8 atoms, 4×4×4 k-mesh): from 9 s (bands at 185 k-points) to 24 s (bands at 252 k-points) on 16 vCPUs, summing to 66 s.", "BoltzTraP2, band interpolation and Boltzmann transport (8 atoms, 3 bands, 696 irreducible k-points): 17 s on 4 vCPUs (Intel Xeon).", "Together these used 19 vCPU-minutes."]}}